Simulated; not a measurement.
{"material": "Fm-3m ZrO₂(111) on monolayer MoTe₂", "what": "A dielectric film's permittivity, and the inverse capacitance of its ideal interface, calculated in r²SCAN+rVV10", "check_against_measurements": "The interface capacitance from this method failed its check against measurements, so it is only an ideal, abrupt interface's and shouldn't be taken for a real device's. On six measured capacitors it did worse than guessing, being about 60 m²/F too low for two of amorphous Al₂O₃, for which sapphire stood in, and from 7 too low to 9 too high for the others. The permittivities were far better than guessing, but also missed the bars that were set beforehand: the static one through a few crystals with soft modes, and the electronic one narrowly.", "cell": {"method": "Both lattices are from r²SCAN+rVV10 in VASP, and the channel is strained to fit the film. This is the pair's smallest fit, whose faces needn't be those that would grow. The learned potential PET-MAD, with D3's dispersion, relaxed 32 placings and chose the endings and how the two lie, on a thicker channel that was then cut to one layer. r²SCAN+rVV10 in our DFT code then relaxed the stack to 0.01 eV/Å, within any symmetry that it nearly had, and with the channel's furthest plane of atoms held where that potential left it. The DFT runs have no spin. It wasn't searched for unstable modes, and nothing tests whether the two would react.", "film": {"bulk_lattice_lengths_A": [5.081, 5.081, 5.081], "atoms": 24, "thickness_between_outer_atoms_A": 22.0, "plane_at_the_interface_before_relaxing": "1 O"}, "channel": {"bulk_lattice_lengths_A": [3.546, 3.546, 14.239], "atoms": 3, "thickness_between_outer_atoms_A": 3.5, "plane_at_the_interface_before_relaxing": "1 Te", "strain_in_the_plane": "+1.3% and +1.3%"}, "shortest_distance_across": "3.43 Å, from the channel's Te to the film's O"}, "warnings": ["The film meets the channel with a bare cut of its crystal, whose atoms lack neighbours. A real, passivated face may lie further off, and each Å of vacuum adds 11.3 m²/F."], "definitions": "The permittivity is along the film's normal. For a film of thickness t, 1/C per area is t/(ε ε₀) plus this one interface's inverse capacitance, and a capacitor's other interface adds its own. t counts from where the film would begin if all its atoms had the density of its middle, and each Å by which that plane is moved into the film adds 11.29/ε m²/F. A negative value only means that the film acts thinner than t. The added oxide thickness is the same quantity in Å of SiO₂. The channel's quantum capacitance is left out, and is a further term in series, which can be far larger. Here t counts from 2.01 Å above the channel's highest atom. Our DFT code's own output counts t from the input's dielectric_boundary, midway between the two sides, so it prints another value.", "with_relaxed_ions": {"method": "r²SCAN+rVV10, on 9×9 k-points with 0.026 eV of Fermi–Dirac smearing. A charged sheet over the film draws in 3×10¹² electrons per cm², and the values come from a straight line through the potential's change in the film. The ions relax in its field, at 0 K, with the film free along its normal and in shear but clamped in its plane. Constant forces cancel those that the first relaxation left.", "program": "Our DFT code (PAW, 500 eV)", "known_error": "The permittivity was a median of 4% from measurements at room temperature, on 39 crystals, but four of the five measured above 30 came out 18 to 110% too high. The inverse capacitance failed its check, and in trials on about 40 stacks a thicker film, a tighter relaxation or an electrode's finer k-mesh moved it by up to 0.8 m²/F, but for one that then fell into another structure.", "warnings": ["Some of these results are doubtful; see the notes after them."], "errors_from_the_lines_bend_and_any_leak_alone": {"permittivity": 0.2, "inverse_capacitance_m2_per_F": 0.02}, "static_permittivity": 37.4, "inverse_interface_capacitance_m2_per_F": 4.8, "added_oxide_thickness_A": 1.7, "notes_on_the_results": {"warnings": ["So high a permittivity rests on a soft mode, and is very sensitive to the lattice and the temperature."]}}, "with_frozen_ions": {"method": "r²SCAN+rVV10, on 9×9 k-points with 0.026 eV of Fermi–Dirac smearing. A charged sheet over the film draws in 3×10¹² electrons per cm², and the values come from a straight line through the potential's change in the film. The ions are frozen.", "program": "Our DFT code (PAW, 500 eV)", "known_error": "The permittivity was 5% too high on average, against 36 measured crystals. This inverse capacitance wasn't compared with measurements. A k-mesh twice as fine moved it by up to 0.3 m²/F on ten electrodes. VASP repeated it within 0.5 on five of the six stacks that had a value in both codes.", "errors_from_the_lines_bend_and_any_leak_alone": {"permittivity": 0.02, "inverse_capacitance_m2_per_F": 0.08}, "electronic_permittivity": 5.34, "inverse_interface_capacitance_m2_per_F": 5.9, "added_oxide_thickness_A": 2.0}, "bulk_crystal": {"method": "The dielectric response of the film's bulk crystal in r²SCAN+rVV10, along the film's normal, at 0 K and in a fixed cell", "program": "our DFT code", "known_error": "Against measurements, the electronic value was 5% too high on average (41 crystals). The static one was a median of 5% off (43), but up to 60% too high where a mode is soft, and over three times too high in rutile.", "pressure_at_this_lattice_GPa": -0.4, "static_permittivity": 37.8, "electronic_permittivity": 5.33}, "structure": {"about": "As relaxed above. The first 24 atoms are the film's.", "cell_in_the_plane_A": [[3.593, 0.0], [-1.796, 3.111]], "symbols": "O Zr O O Zr O O Zr O O Zr O O Zr O O Zr O O Zr O O Zr O Te Mo Te", "positions_A": "1.80 1.04 34.27; 0.00 2.07 33.48; -1.80 3.11 32.75; 0.00 2.07 31.34; 1.80 3.11 30.60; 1.80 1.04 29.87; 0.00 0.00 28.39; 1.80 1.04 27.66; 0.00 2.07 26.93; 1.80 1.04 25.46; 0.00 2.07 24.73; 0.00 0.00 24.00; 0.00 2.07 22.53; 0.00 0.00 21.80; 1.80 1.04 21.07; 0.00 0.00 19.60; 1.80 1.04 18.87; 0.00 2.07 18.14; 1.80 1.04 16.66; 0.00 2.07 15.93; 0.00 0.00 15.19; 0.00 2.07 13.78; 3.59 0.00 13.05; 1.80 1.04 12.28; 0.00 0.00 6.00; 0.00 2.07 7.78; 0.00 0.00 9.54"}, "run_times": ["structure search with the learned potential PET-MAD and D3 (30 atoms): 231 s on 16 vCPUs (AMD EPYC).", "r²SCAN+rVV10 relaxation of the stack in our DFT code (27 atoms): 33 s on 16 vCPUs (AMD EPYC).", "r²SCAN+rVV10 gating of the stack with frozen ions in our DFT code (27 atoms): 41 s on 16 vCPUs (Intel Xeon).", "r²SCAN+rVV10 gating of the stack with relaxed ions in our DFT code (27 atoms): 141 s on 16 vCPUs (AMD EPYC).", "r²SCAN+rVV10 dielectric response of the bulk crystal in our DFT code (3 atoms): 14 s on 16 vCPUs (AMD EPYC)."]}